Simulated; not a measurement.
{"formula": "Sc2InGa", "space_group": "Pmma", "property": "electric field gradients and quadrupole couplings", "method": {"name": "r²SCAN", "program": "dft", "known_error": "In our tests on 74 crystals, none a known magnet or with a U, 83 quadrupole couplings lay typically 10% from the measured ones, but small ones can be far off, and in four salts with nearly degenerate d orbitals Fe's Mössbauer splittings were mostly 1.6 to 3 times too large."}, "notes": ["The gradients are for atoms at rest. Vzz is the tensor's principal value of largest size. A coupling is the size of eQVzz/h, for the isotope's tabulated quadrupole moment Q (Stone, IAEA, INDC(NDS)-0833, 2021). A site's number counts its element's sites in the structure's order.", "Spin–orbit coupling is left out, which can move the gradients at and beside In. In our tests it moved some heavy elements' by next to nothing, and Bi's in Bi₂Se₃ by over half.", "The gradients are those of the magnetic state, whose order, uneven filling of the orbitals or slight distortion can give a site a gradient or an asymmetry that the structure's symmetry forbids. Where it makes a site's atoms differ, the largest is given. An NQR line leaves out the hyperfine field of that order, which would split it."], "caution": "Some of these results are doubtful; see the notes after them.", "structure": {"cell": {"a": 4.918, "b": 3.397, "c": 9.819}, "sites": [["Sc", "2e", 0.25, 0, 0.1208], ["Sc", "2e", 0.25, 0, 0.6497], ["In", "2f", 0.25, 0.5, 0.3874], ["Ga", "2f", 0.25, 0.5, 0.884]], "relaxed_in": "r²SCAN", "starting_structure": "a calculated one from the Alexandria database"}, "values": {"sites": {"Sc1": {"Vzz_1e21_V_per_m2": 0.24, "asymmetry": 0.32, "isotope": "45Sc", "quadrupole_coupling_size_MHz": 1.26, "highest_NQR_line_MHz": 0.268}, "Sc2": {"Vzz_1e21_V_per_m2": -1.11, "asymmetry": 0.06, "isotope": "45Sc", "quadrupole_coupling_size_MHz": 5.89, "highest_NQR_line_MHz": 1.26}, "In": {"Vzz_1e21_V_per_m2": -1.52, "asymmetry": 0.1, "isotope": "115In", "quadrupole_coupling_size_MHz": 28.4, "highest_NQR_line_MHz": 4.74}, "Ga": {"Vzz_1e21_V_per_m2": -1.52, "asymmetry": 0.64, "Vzz_axis": "along c", "isotope": "69Ga", "quadrupole_coupling_size_MHz": 6.29, "highest_NQR_line_MHz": 3.35}}}, "ground_state": {"method": "r²SCAN", "program": "dft", "energy_above_hull_meV_per_atom": 66, "magnetic_order": "antiferromagnetic", "kind_of_order_is_decided_in_this_method": false}, "notes_on_the_results": {"notes": ["By Löwdin's projections, Ga's p orbital along the axis of Vzz holds 0.85 electrons, and the two across it 0.83 each on average. These counts move charge from anions to cations, so they compare only between sites with like neighbours, and to about 0.03 electron. In our tests an imbalance of under 0.2 electron followed the gradient poorly.", "At Sc1, Sc2 and In, a coarser mesh of k-points may change the gradient by up to a quarter, or by 0.04 × 10²¹ V/m² where it is small.", "The remaining notes are on the crystal's structure and ground state.", "The magnetic order is undecided, since the lowest states are too close to rank with confidence. Only some starts reach its moments, and DFT often gives such a metal moments that the real one lacks, so this one's may not be real."]}, "run_times": {"this_property": ["r²SCAN single point with electric field gradients, 2 runs (16 atoms, spin-polarised): 45 s (280 k-points) and 61 s (600 k-points) on 16 vCPUs.", "r²SCAN single point (16 atoms, 280 k-points, spin-polarised): 37 s on 16 vCPUs (AMD EPYC).", "Together these used 38 vCPU-minutes."]}}